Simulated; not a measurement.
{"formula": "Ca2CrO3(PO4)", "space_group": "Cm", "property": "piezoelectric response", "method": {"name": "r²SCAN+U (U = 1 eV on Cr), from the Berry phases and stresses of strained cells, the Born charges and the vibrations at Γ, at 0 K, with those charges from Berry phases, and with the electronic permittivity in HSE06, in its magnetic order", "program": "dft", "known_error": "In our tests of r²SCAN on three crystals like wurtzite, d₃₃ was 2 to 20% from the measured one, and a soft crystal's coefficients, or those whose electrons' and atoms' parts largely cancel, can be much further off; none of those tests was on a magnet."}, "notes": ["Perturbation theory here doesn't take r²SCAN with spin, so the electronic permittivity, on which k² and g rest in part, is HSE06's. In our tests HSE06's electronic permittivity was 5% below the measured one in MnO, and 7 to 25% below PBEsol+U's in four oxides.", "The coefficients are the independent ones of one domain, in Voigt's notation, with x along a and y in the plane of a and b. e is for a held strain, and d for a free crystal. Both change sign in the inverted crystal.", "The remaining notes are on the crystal's structure and ground state.", "r²SCAN+U can choose the wrong magnetic order, or give one to a crystal that really has none."], "caution": "Some of these results are doubtful; see the notes after them.", "structure": {"cell": {"a": 7.051, "b": 9.156, "c": 4.79, "beta": 101.15}, "sites": [["Ca", "4b", 0, 0.1958, 0], ["Cr", "2a", 0.2874, 0, 0.5829], ["P", "2a", 0.7276, 0, 0.4124], ["O", "2a", 0.1395, 0, 0.2708], ["O", "2a", 0.5249, 0, 0.5069], ["O", "2a", 0.8782, 0, 0.6884], ["O", "4b", 0.2375, 0.3616, 0.2355], ["O", "4b", 0.2663, 0.148, 0.7811]], "relaxed_in": "r²SCAN+U (U = 1 eV on Cr)", "starting_structure": "a calculated one from the Open Quantum Materials Database"}, "values": {"largest_longitudinal_e_C_per_m2": 0.55, "largest_longitudinal_d_pC_per_N": 14.6, "largest_shear_d_pC_per_N": 40.6, "size_of_hydrostatic_d_pC_per_N": 1.9, "largest_longitudinal_g_mV_m_per_N": 140, "largest_thickness_coupling_k2_percent": 2.4, "largest_shear_thickness_coupling_k2_percent": null, "largest_clamped_film_e31f_C_per_m2": 1.08, "largest_harvesting_figure_GPa": 11.4, "e_C_per_m2": {"e11": 0.51, "e12": -0.05, "e13": 0.01, "e15": -0.26, "e24": 0.47, "e26": -0.35, "e31": 0.13, "e32": -0.16, "e33": 0.0, "e35": -0.06}, "d_pC_per_N": {"d11": 3.9, "d12": -0.1, "d13": -2.0, "d15": -4.4, "d24": 26.0, "d26": -31.2, "d31": 1.4, "d32": -2.5, "d33": 0.7, "d35": 0.2}, "elastic_constants_GPa": {"C11": 161, "C12": 54.0, "C13": 70.5, "C22": 116, "C23": 72.9, "C33": 122, "C44": 43.7, "C55": 51.2, "C66": 28.9, "C15": -7.2, "C25": 23.9, "C35": 3.9, "C46": 21.3}}, "ground_state": {"method": "r²SCAN+U", "program": "dft", "energy_above_hull_meV_per_atom": 98, "magnetic_order": "ferromagnetic", "kind_of_order_is_decided_in_this_method": false}, "notes_on_the_results": {"notes": ["The longitudinal e is largest in size along (x, y, z) = (−0.98, 0.00, 0.20), at −0.55 C/m². Of that, 0.00 comes from the electrons with the atoms held, and −0.55 from the atoms' shifts, to which the vibration at 345 cm⁻¹ (57% O and 34% Cr, by kinetic energy) gives −0.54.", "A plate's most nearly longitudinal thickness vibration has a coupling k² of up to 2.4%, with the plate's normal along (x, y, z) = (−0.99, 0.00, 0.14). Along it, the static permittivity with the cell held is 8.7, and the stiffness against stretching is 165 GPa. A shear thickness vibration's k² is too unsure to count as a result, since a small error in the forces would change it by more than a quarter.", "In a film that its substrate holds in the plane, the transverse coefficient e₃₁,f, which is the charge on its faces for a stretch in the plane, is up to 1.08 C/m² in size, with the film's normal along (x, y, z) = (−0.32, 0.95, 0.06). With that normal, e₃₁,f is −1.08 C/m² for a stretch along (x, y, z) = (0.85, 0.31, −0.44), against −0.13 for one across that. Of the −1.08, +0.22 comes from the electrons with the atoms held, and −1.30 from the atoms' shifts, to which the vibration at 72 cm⁻¹ (90% O, by kinetic energy) gives −0.75. The harvesting figure e₃₁,f²/ε is up to 11.4 GPa, with the normal along (x, y, z) = (−0.35, 0.94, 0.05), where the film's relative permittivity is 11.5.", "In size, the largest longitudinal d is 14.6 pC/N, along (x, y, z) = (−0.42, 0.83, 0.37). The largest voltage coefficient g of a plate with electrodes on its faces, which is d over the free crystal's permittivity, both along its normal, is 140 mV m/N, along (x, y, z) = (−0.44, 0.78, 0.44). The largest shear coefficient of any cut is 40.6 pC/N in size, with the field along b, and the shear in a plane that contains the field. The hydrostatic coefficient, which is the polarisation that an equal pressure on all sides gives, is 1.9 pC/N in size.", "Those oversensitive figures came out as follows: the shear k² 18.5%.", "For comparison, the crystal was relaxed again and calculated wholly in PBEsol, with a U of 2.8 eV on Cr. Its volume there is 0.8% smaller. Its gap on the k-mesh is then 0.54 eV. That gives a largest longitudinal e of 0.64 C/m² and d of 15.9 pC/N, though a small error in the forces would change that d by more than a quarter. That relaxation, and any run in PBEsol with phonons or Berry phases, count in this record's times, but not in its values.", "The remaining notes are on the crystal's structure and ground state.", "The magnetic order is undecided, since the lowest states are too close to rank with confidence.", "The gap depends on the order: in r²SCAN+U and on the same k-points, another state, with opposed spins and no net moment, has a gap that is 0.24 eV wider.", "In our tests on oxides of tetravalent or pentavalent Cr, so narrow a gap in r²SCAN with a U was typically a quarter of HSE06's. So it may be several times too narrow, though the only one that we could set against measurement was too wide."]}, "run_times": {"this_property": ["r²SCAN+U finite-difference Γ-point phonons with their ground state (11 atoms, 288 k-points, spin-polarised): 30 min on 16 vCPUs (Intel Xeon).", "r²SCAN+U single point with Berry-phase polarisation, 48 runs (11 atoms, spin-polarised): from 19 s (392 k-points) to 3.5 min (640 k-points) on 16 vCPUs (Intel Xeon), summing to 42 min.", "HSE06 single point (11 atoms, 48 k-points, spin-polarised): 2.9 min on 16 vCPUs (Intel Xeon).", "HSE06 DFPT permittivity and Born charges with their ground state (11 atoms, 48 k-points, further k-points of its own for the field's response, spin-polarised): 2.7 min on 32 vCPUs (Intel Xeon).", "PBEsol+U single point, 5 runs (11 atoms, spin-polarised): from 7 s (36 k-points, light settings) to 28 s (288 k-points) on 4 vCPUs (Intel Xeon), summing to 67 s.", "PBEsol+U search for the lowest filling of the orbitals, 2 runs (11 atoms, 16 k-points, spin-polarised, light settings): 6 to 50 s each on 4 vCPUs (Intel Xeon).", "PBEsol+U relaxation (11 atoms, 128 k-points, spin-polarised, 6 steps): 21 s on 16 vCPUs (Intel Xeon).", "PBEsol+U single point with band energies, 2 runs (11 atoms, 288 k-points, spin-polarised): 20 s (bands at 15 k-points) and 52 s (bands at 267 k-points) on 16 vCPUs (Intel Xeon).", "PBEsol+U DFPT Γ-point phonons, permittivity and Born charges with their ground state (11 atoms, 288 k-points, further k-points of its own for the field's response, spin-polarised): 2.8 min on 16 vCPUs (Intel Xeon).", "PBEsol+U single point with Berry-phase polarisation, 9 runs (11 atoms, 640 k-points, spin-polarised): 19 to 87 s each on 16 vCPUs, summing to 5.9 min.", "Together these used 24 vCPU-hours."]}}